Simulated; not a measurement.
{"formula": "Ba2RuIr3O12", "space_group": "Cm", "property": "band gap", "method": {"name": "HSE06, without phonons or spin–orbit coupling", "program": "dft", "known_error": "In our tests HSE06 left no gap in two magnets that are measured to have one of about 1 eV or more."}, "notes": ["The calculation keeps the crystal's symmetry, so it could miss a gap that needs orbitals or charges to order, or atoms to pair.", "Spin–orbit coupling, which is left out, can open a gap in a partly filled 4d or 5d shell.", "The remaining notes are on the crystal's structure and ground state.", "Without a U, r²SCAN can turn an insulating oxide or halide with moments into a metal.", "The magnetic orders were compared without spin–orbit coupling, which is strong on Ru and Ir, and can change which is lowest.", "r²SCAN can give a metal moments that are too large, or that the real one lacks, and can choose the wrong order."], "caution": "The crystal's structure or ground state is in some doubt; see the notes after the results.", "structure": {"cell": {"a": 12.342, "b": 7.058, "c": 7.116, "beta": 125.01}, "sites": [["Ba", "2a", 0, 0, 0], ["Ba", "2a", 0.246, 0, 0.7615], ["Ru", "2a", 0.579, 0, 0.7693], ["Ir", "2a", 0.5805, 0, 0.2739], ["Ir", "4b", 0.3298, 0.2529, 0.2772], ["O", "2a", 0.2548, 0, 0.1774], ["O", "2a", 0.5045, 0, 0.9489], ["O", "2a", 0.6469, 0, 0.5878], ["O", "2a", 0.9039, 0, 0.3703], ["O", "4b", 0.197, 0.285, 0.3395], ["O", "4b", 0.2051, 0.3046, 0.9529], ["O", "4b", 0.4493, 0.2043, 0.182], ["O", "4b", 0.4555, 0.1966, 0.596]], "relaxed_in": "r²SCAN", "starting_structure": "a calculated one from the Alexandria database"}, "values": {"band_gap_eV": 0.0}, "ground_state": {"method": "r²SCAN", "program": "dft", "energy_above_hull_meV_per_atom": 54, "band_gap_eV": 0.0, "band_gap_with_spin_orbit_eV": 0.0, "magnetic_order": "antiferromagnetic"}, "notes_on_the_results": {"notes": ["The bands touch, cross or nearly do, so any gap is under 0.05 eV.", "The band edges aren't followed once the gap has closed, so how far the bands overlap or have crossed is unknown.", "The remaining notes are on the crystal's structure and ground state.", "The crystal's relaxation began in space group R-3m with 18 atoms in the primitive cell, and didn't keep that symmetry.", "Against the structure on which the magnetic orders were first compared, the lowest one's relaxation strains the crystal by up to 1.4% and shifts atoms by up to 0.73 Å.", "Spin–orbit coupling takes the ground state's density of states at the Fermi level from 0.25 to 0.34 per eV per atom."]}, "run_times": {"this_property": ["HSE06 single point with band energies, 2 runs (36 atoms, 32 k-points, bands at 4 k-points, spin-polarised): 3.1 to 3.7 min each on 32 vCPUs.", "PBEsol+U single point, 7 runs (36 atoms, 4 k-points, spin-polarised): 8 to 11 s each on 4 vCPUs (AMD EPYC), summing to 70 s.", "PBEsol+U search for the lowest filling of the orbitals (36 atoms, 4 k-points, spin-polarised, light settings): 3.2 min on 4 vCPUs (AMD EPYC).", "Together these used 3.9 vCPU-hours."]}}